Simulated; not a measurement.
{"formula": "BiMo2O7(O3)", "space_group": "P2_1/m", "property": "magnetic ordering temperature, exchange couplings and magnons", "method": {"name": "r²SCAN linear response, with a classical Monte Carlo", "program": "The DFT code and UppASD 6.0.2", "known_error": "Our tests had too few crystals with such spins to give its error."}, "notes": ["These values belong to the calculated collinear order, which may well not be the real one, and another order would have others.", "The spins are turned slightly, with all the electrons free to relax, and the energy is mapped on E = −Σ J e·e over pairs of unit vectors, so a positive J favours parallel spins.", "The response is on a k-mesh of 60 points, with 272 empty bands and a smearing of 0.05 eV.", "The Curie–Weiss temperature is much rougher than an ordering temperature, and can have the wrong sign where couplings compete.", "An element's sites are numbered as they come in the structure.", "The values leave out spin–orbit coupling.", "The remaining notes are on the crystal's structure and ground state.", "r²SCAN+rVV10 can choose the wrong magnetic order, or give one to a crystal that really has none."], "caution": "Some of these results are doubtful; see the notes after them.", "values": {"curie_temperature_K": null}, "structure": {"cell": {"a": 5.701, "b": 11.502, "c": 6.155, "beta": 115.14}, "sites": [["Bi", "2e", 0.2461, 0.25, 0.1433], ["Mo", "4f", 0.4087, 0.596, 0.2952], ["O", "2e", 0.5148, 0.25, 0.5536], ["O", "2e", 0.9468, 0.25, 0.4288], ["O", "4f", 0.0144, 0.154, 0.3453], ["O", "4f", 0.079, 0.6168, 0.1369], ["O", "4f", 0.4479, 0.0662, 0.3382], ["O", "4f", 0.4498, 0.1243, 0.8942]], "relaxed_in": "r²SCAN+rVV10", "starting_structure": "a calculated one from the Alexandria database"}, "ground_state": {"method": "r²SCAN+rVV10", "program": "dft", "energy_above_hull_meV_per_atom": 133, "magnetic_order": "ferromagnetic", "kind_of_order_is_decided_in_this_method": false}, "notes_on_the_results": {"notes": ["None of the figures below is given as a value, since its spins lie on molecules or small clusters, whose atoms turn together, and the model takes each atom for a spin of its own.", "In this calculation it is an insulator. Its spins are O2 0.52 and O3 0.24 μB, with what they induce around them.", "The chief couplings in meV, each with the first atom's number of such neighbours: O2–O3 +87.7 (2 at 1.34 Å), −0.02 (2 at 6.62 Å); O3–O3 +28.0 (1 at 2.21 Å), −0.03 (1 at 4.06 Å); O2–O2 +0.02 (2 at 5.70 Å).", "All of one atom's couplings add up to: O2 +175, O3 +116 meV. The model fades them out between 7 and 14 Å, and each sum is of the faded ones, though the chief couplings are given whole.", "This order isn't quite stable in the model, but cooling it in UppASD finds nothing that is lower by a thousandth of its energy.", "In a classical Monte Carlo (UppASD) it is disordered even at a twenty-fifth of the 537 K of mean field, so no ordering temperature or magnons are given. Its couplings of over a twentieth of the strongest join the spins only into small groups. The Curie–Weiss temperature is +469 K.", "With the same couplings, quantum spins that all had one S would have mean-field and Curie–Weiss temperatures (S + 1)/S times as large as these classical ones. But the model's moments differ in size, and if the real spins do too, no such factor holds.", "The remaining notes are on the crystal's structure and ground state.", "The magnetic order is undecided, since the lowest states are too close to rank with confidence.", "Where a spin is spread over several atoms, as here, the gap in r²SCAN+rVV10 was typically about half of HSE06's in our tests."]}, "run_times": {"this_property": ["r²SCAN single point (26 atoms, 48 k-points, spin-polarised, light settings): 10 s on 16 vCPUs (AMD EPYC).", "r²SCAN single point with exchange couplings (26 atoms, 60 k-points, spin-polarised): 8.4 min on 16 vCPUs (AMD EPYC).", "UppASD, classical Heisenberg Monte Carlo temperature scan with the model's ground state and spin waves (6 spins and 568 couplings per cell, supercells of some thousands of spins): 9 s on 16 vCPUs (AMD EPYC).", "Together these used 2.3 vCPU-hours."]}}